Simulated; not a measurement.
{"formula": "Cs2ZrW3O12", "space_group": "C2", "property": "effective masses", "method": {"name": "r²SCAN without spin–orbit coupling or phonons, as the bare bands' conductivity masses, averaged over each edge's carriers at 300 K", "program": "The DFT code and BoltzTraP2 26.3.1"}, "notes": ["A carrier's mass is the harmonic mean over directions.", "The distance to the next band is the least at one k-point, among the states within 0.1 eV of the edge.", "Spin–orbit coupling on its heavy atoms can change the masses markedly.", "Coordinates of k are in the reciprocal axes of the conventional cell.", "The remaining notes are on the crystal's structure and ground state.", "In a wide-gap oxide of Ti, V, Nb, Ta, Mo or W, the gap in r²SCAN is typically 0 to 15% below the measured edge of absorption, by our tests."], "caution": "Some of these results are doubtful; see the notes after them.", "structure": {"cell": {"a": 12.877, "b": 7.465, "c": 7.391, "beta": 125.52}, "sites": [["Cs", "4c", 0.1285, 0, 0.8789], ["Zr", "2a", 0, 0.4683, 0], ["W", "2b", 0, 0.516, 0.5], ["W", "4c", 0.247, 0.2602, 0.5147], ["O", "4c", 0.0626, 0.4694, 0.7955], ["O", "4c", 0.1273, 0.3029, 0.5628], ["O", "4c", 0.1215, 0.6724, 0.5539], ["O", "4c", 0.1353, 0.2759, 0.204], ["O", "4c", 0.1317, 0.6666, 0.2044], ["O", "4c", 0.1897, 0.9828, 0.4402]], "relaxed_in": "r²SCAN", "starting_structure": "a calculated one from the Materials Project"}, "values": {"electron_mass_mₑ": 3.5, "electron_masses_by_direction_mₑ": {"along b": 2.2, "along a": 2.7, "normal to the ab plane": 48}, "electron_density_of_states_mass_mₑ": 5.1, "effective_density_of_conduction_states_at_300_K_per_cm3": 2.9e+20, "conduction_bottom_at": "zone-boundary point k = (1, 0, 0)", "distance_to_the_next_conduction_band_eV": 0.53, "hole_mass_mₑ": 3.5, "hole_masses_by_direction_mₑ": {"at 6° from the normal to the ab plane": 1.7, "along b": 6.8, "at 6° from a": 7.5}, "hole_density_of_states_mass_mₑ": 8.0, "effective_density_of_valence_states_at_300_K_per_cm3": 5.6e+20, "valence_top_at": "zone-boundary point k = (0, 0, 0.5)", "distance_to_the_next_valence_band_eV": 0.01}, "ground_state": {"method": "r²SCAN", "program": "dft", "energy_above_hull_meV_per_atom": 0, "magnetic_order": "none"}, "notes_on_the_results": {"on_the_method": {"known_error": "We have no test on bands as narrow as its electrons' and holes', whose masses depend strongly on the functional, and whose real carriers often hop as small polarons."}}, "run_times": {"this_property": ["r²SCAN single point with band energies, 5 runs (18 atoms, 3×3×3 k-mesh): from 9 s (bands at 57 k-points) to 53 s (bands at 320 k-points) on 16 vCPUs (Intel Xeon), summing to 3.0 min.", "r²SCAN single point with band energies (18 atoms, 3×3×3 k-mesh, bands at 1 k-point): 12 s on 4 vCPUs (Intel Xeon).", "BoltzTraP2, band interpolation and Boltzmann transport (18 atoms, 8 bands, 571 irreducible k-points): 10 s on 4 vCPUs (AMD EPYC).", "Together these used 50 vCPU-minutes."]}}